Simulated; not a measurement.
{"formula": "ZnPdScO4", "space_group": "C2/c", "property": "effective masses", "method": {"name": "r²SCAN without spin–orbit coupling or phonons, as the bare bands' conductivity masses, averaged over each edge's carriers at 300 K", "program": "The DFT code and BoltzTraP2 26.3.1", "known_error": "We have no test on magnets or on bands as narrow as its holes', whose masses depend strongly on the functional, and whose real carriers often hop as small polarons."}, "notes": ["A carrier's mass is the harmonic mean over directions.", "The distance to the next band is the least at one k-point, among the states within 0.1 eV of the edge.", "The moments are held in their order, which a real crystal may have lost at 300 K. Another order, even of nearly the same energy, can halve or double a heavy mass.", "The remaining notes are on the crystal's structure and ground state.", "r²SCAN can choose the wrong magnetic order, or give one to a crystal that really has none."], "caution": "Some of these results are doubtful; see the notes after them.", "structure": {"cell": {"a": 8.584, "b": 8.464, "c": 6.197, "beta": 133.33}, "sites": [["Zn", "4e", 0, 0.3649, 0.25], ["Pd", "4a", 0, 0, 0], ["Sc", "4c", 0.25, 0.25, 0], ["O", "8f", 0.0088, 0.2414, 0.5293], ["O", "8f", 0.2434, 0.0029, 0.0103]], "relaxed_in": "r²SCAN", "starting_structure": "a calculated one from the Alexandria database"}, "values": {"electron_mass_mₑ": 0.68, "electron_masses_by_direction_mₑ": {"at 18° from [101]": 0.54, "at 7° from [10−1]": 0.7, "along b": 0.87}, "electron_density_of_states_mass_mₑ": 0.66, "effective_density_of_conduction_states_at_300_K_per_cm3": 1.4e+19, "distance_to_the_next_conduction_band_of_its_spin_eV": 0.43, "hole_mass_mₑ": 3.3, "hole_masses_by_direction_mₑ": {"normal to the ab plane": 1.6, "along b": 6.0, "along a": 10}, "hole_density_of_states_mass_mₑ": 6.3, "effective_density_of_valence_states_at_300_K_per_cm3": 4e+20, "distance_to_the_next_valence_band_of_its_spin_eV": 0.0}, "ground_state": {"method": "r²SCAN", "program": "dft", "energy_above_hull_meV_per_atom": 84, "magnetic_order": "antiferromagnetic"}, "notes_on_the_results": {"notes": ["The gap of these bands, 0.36 eV, is well under HSE06's, 1.63, but HSE06 can overstate the gaps of such compounds, so either may be the nearer.", "The real crystal may be a metal, without these band edges.", "The magnetic cell is twice as large as the crystal's primitive cell. That folds the bands, so the next band can be the same one, brought from another wavevector.", "The remaining notes are on the crystal's structure and ground state.", "The crystal's relaxation began in space group Imma with 14 atoms in the primitive cell, and didn't keep that symmetry.", "Without a U, the gap in r²SCAN of a compound with moments on an open d shell can be several times too narrow."]}, "run_times": {"this_property": ["r²SCAN single point with band energies, 6 runs (28 atoms, 256 k-points, spin-polarised): from 47 s (bands at 1 k-point) to 3.8 min (bands at 320 k-points) on 16 vCPUs (AMD EPYC), summing to 14 min.", "BoltzTraP2, band interpolation and Boltzmann transport (28 atoms, 6 bands, 546 irreducible k-points): 6 s on 4 vCPUs (AMD EPYC).", "Together these used 3.7 vCPU-hours."]}}